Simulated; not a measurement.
{"formula": "MgZn4O5", "space_group": "P3m1", "property": "orbital make-up of the electronic states", "method": {"name": "r²SCAN, with Löwdin's projections of the states", "program": "our DFT code", "known_error": "In our tests on 61 crystals, our DFT code and VASP agreed within 0.05 eV on a centre and 1 point on a share nine times in ten, but another choice of orbitals often changes a share by 10 to 60% of itself, and typically moves a centre by 0.1 eV, or by 0.3 for an early metal's d and 0.7 for a metal's p."}, "notes": ["Our DFT code projects the states on free atoms' orbitals, made orthogonal by Löwdin's method, and our own script averages over energy, so counts and shares are approximate.", "A shell's centre is the mean energy of the middle 80% of its filled states, over all its element's atoms, and its marks are the means around their 10% and 90% points. Its count includes its share of the bonds, so a formally empty shell has one too.", "What a shell has below the lowest energy that is counted, as in the 2s bands of N, O and F, is left out, so its count can be short.", "In our tests against measurement (in arXiv:1505.05245 and arXiv:2007.11150), r²SCAN put the d states of Zn and Cd 1.6 to 3.2 eV too high.", "Energies are from the valence-band top, and states are counted down to −12 eV, or −17 for Zn 3d. A shell may have gaps between its marks, so its centre is a mean and needn't be a level. Weight in a distant band can pull a mark far out, and the centre too.", "The shares of the highest filled and the lowest empty state are means over any states that are degenerate with them. Those within 0.3 eV can differ, since a flatter band nearby can outweigh that state.", "The remaining notes are on the crystal's structure and ground state.", "The gap of an oxide of Zn, Cd, In or tetravalent Sn in r²SCAN is often half the real one."], "caution": "Some of these results are doubtful; see the notes after them.", "values": {"filled_shells": {"Zn 3d": {"electrons_per_atom": 9.9, "centre_eV": -4.6, "lower_mark_eV": -5.7, "upper_mark_eV": -2.3}, "O 2p": {"electrons_per_atom": 5.4, "centre_eV": -2.96, "lower_mark_eV": -5.7, "upper_mark_eV": -0.9}}, "shares_within_0.3_eV_of_the_valence_band_top_percent": {"O 2p": 74, "Zn 3d": 24, "the rest": 2}, "shares_within_0.3_eV_of_the_conduction_band_bottom_percent": {"O 2p": 10, "Zn 3d": 1, "the rest": 89}, "shares_of_the_highest_filled_state_percent": {"O 2p": 74, "Zn 3d": 25, "the rest": 1}, "shares_of_the_lowest_empty_state_percent": {"O 2p": 4, "the rest": 96}}, "structure": {"cell": {"a": 3.246, "c": 25.893}, "sites": [["Mg", "1a", 0, 0, 0], ["Mg", "1a", 0, 0, 0.1992], ["Zn", "1a", 0, 0, 0.3981], ["Zn", "1a", 0, 0, 0.5985], ["Zn", "1a", 0, 0, 0.7991], ["Zn", "1b", "1/3", "2/3", 0.0984], ["Zn", "1b", "1/3", "2/3", 0.2977], ["Zn", "1b", "1/3", "2/3", 0.4983], ["Zn", "1b", "1/3", "2/3", 0.6988], ["Zn", "1b", "1/3", "2/3", 0.8992], ["O", "1a", 0, 0, 0.1228], ["O", "1a", 0, 0, 0.3215], ["O", "1a", 0, 0, 0.5219], ["O", "1a", 0, 0, 0.7225], ["O", "1a", 0, 0, 0.9236], ["O", "1b", "1/3", "2/3", 0.0221], ["O", "1b", "1/3", "2/3", 0.2214], ["O", "1b", "1/3", "2/3", 0.4217], ["O", "1b", "1/3", "2/3", 0.6222], ["O", "1b", "1/3", "2/3", 0.8227]], "relaxed_in": "r²SCAN", "starting_structure": "a calculated one from the Materials Project"}, "ground_state": {"method": "r²SCAN", "program": "our DFT code", "energy_above_hull_meV_per_atom": 22, "magnetic_order": "none"}, "notes_on_the_results": {"notes": ["The rest of the states lies in shells that aren't named, such as most elements' outer s, or in no orbital, as between the atoms. At the conduction-band bottom it is so large that the named shells are a poor description. Most metals' empty p shells aren't projected on, so their neighbours' counts and shares take in part of that weight."]}, "run_times": {"this_property": ["Our DFT code, r²SCAN single point with density of states (20 atoms, 243 k-points, 1,200-point k-mesh for the density of states): 39 s on 16 vCPUs (AMD EPYC)."]}}